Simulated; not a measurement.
{"formula": "Na2BeB2O5", "space_group": "C2/c", "property": "point defect", "of": {"defect": "Al on Be's site"}, "method": {"name": "r²SCAN supercell at one k-point, searched from several starting structures in PBEsol, corrected for its size, and set against HSE06's band edges", "program": "VASP 6.6.1, with our DFT code for the band edges and the permittivity, and pydefect 0.10.1 for the correction"}, "notes": ["Charges from +1 to −1 were calculated, in a supercell of 80 atoms whose images lie 9.7 Å apart. There, at one mean-value k-point, away from Γ, VASP relaxed eleven defect structures with PBEsol, and then, with r²SCAN, the best at each charge that the defect held. A relaxation stops, often at its first step in the second functional, once it is predicted to gain under 4 meV more in the first or 8 meV in the second, and that gain is counted. One that runs out of steps may have up to 50 meV left. The size correction (after Kumagai and Oba) uses a static permittivity of 4.6 to 6.1 by axis.", "The remaining notes are on the crystal's structure and ground state.", "The gap in r²SCAN is typically 20 to 30% too narrow, by our tests."], "caution": "Some of these results are doubtful; see the notes after them.", "structure": {"cell": {"a": 5.782, "b": 8.143, "c": 8.868, "beta": 100.28}, "sites": [["Na", "8f", 0.0148, 0.1948, 0.0749], ["Be", "4e", 0, 0.7904, 0.25], ["B", "8f", 0.1652, 0.4928, 0.6768], ["O", "4e", 0, 0.4267, 0.25], ["O", "8f", 0.1559, 0.3277, 0.6588], ["O", "8f", 0.1697, 0.0888, 0.8722]], "relaxed_in": "r²SCAN", "starting_structure": "a measured one from the Crystallography Open Database"}, "values": {"host_band_gap_eV": 6.76, "stable_charges": [1, 0, -1], "transition_levels": [{"charges": "+1/0", "above_valence_band_eV": 5.89, "below_conduction_band_eV": 0.87}, {"charges": "0/-1", "above_valence_band_eV": 6.19, "below_conduction_band_eV": 0.57}], "formation_energy_with_fermi_level_at_valence_band_top_eV": {"+1": -3.62, "0": 2.27, "-1": 8.46}, "formation_energy_with_fermi_level_in_mid_gap_eV": -0.24, "growth_for_these_energies": {"favours_the_defect": "most", "chemical_potentials_from_elements_at_0_K_eV": {"Al": -1.64, "Be": -1.56}, "in_equilibrium_with": ["solid NaBO₂ from the Materials Project", "solid B₆O from the Materials Project", "solid NaAlO₂ from the Materials Project", "solid Na₃AlB₄O₉ (structure by analogy)"]}, "unpaired_electrons": {"+1": 0, "0": 1, "-1": 0}, "capture_of_a_carrier": {"charge_before": 0, "captures": "hole", "zero_phonon_line_eV": 5.89, "relaxation_energy_eV": 2.35, "mean_phonon_energy_meV": 93, "huang_rhys_factor": 25.3, "classical_barrier_to_nonradiative_capture_eV": 1.33, "emission_peak_if_radiative_eV": 3.54, "emission_width_at_300_K_eV": 1.13}}, "ground_state": {"method": "r²SCAN", "program": "our DFT code", "energy_above_hull_meV_per_atom": 0, "magnetic_order": "none"}, "notes_on_the_results": {"notes": ["Aligned by the mean electrostatic potential, HSE06's valence-band top lies 0.84 eV below r²SCAN's, and its conduction-band bottom 0.29 eV above r²SCAN's, whose gap is 5.63 eV with the supercell's settings. Unless it is said below, a deep level stays put while those edges move, so its depth changes by that edge's shift.", "At a charge of +1, it has 4 O at 1.73 Å, where Be had 4 O at 1.64 Å. At a charge of 0, with one unpaired electron and 55% of the atoms' spin on one B and one O, it has 4 O at 1.76 to 1.81 Å, where Be had 4 O at 1.64 Å. At a charge of −1, it has 4 O at 1.82 to 1.90 Å and 1 B at 2.13 Å, where Be had 4 O at 1.64 Å, and lies 0.4 Å off the site.", "At a charge of 0 the defect can capture a hole from the valence-band top, which frees 5.89 eV. The atoms then move, by 2.6 amu^½ Å in mass-weighted distance, and give 2.35 eV to phonons, so the emission peaks at 3.54 eV. Of that relaxation, 0.45 eV is the correction for the cell's size, mostly for the ions' polarisation beyond it. The motion and its forces are only those within the cell. By the forces that set off that motion, the phonons' mean energy is 93 meV, and so the Huang–Rhys factor is 25. That makes the band 1.10 eV wide at half its height in the cold, and 1.13 eV at 300 K. The two states' parabolas cross 1.3 eV up, which is the classical barrier to capture without light. Any error in HSE06's gap passes into these energies. Stiff modes rule the phonons' mean energy, so the Huang–Rhys factor is a lower bound. The hole is taken from its band's edge, though by this method it first traps itself in this crystal, by 1.08 eV, which would lower the zero-phonon line by as much. In our tests in GaN, this method's emission peaks were 0.15 to 0.9 eV too low.", "O₂ is taken as no richer than at 1000 K and 1 bar, and all else is at 0 K. With the Fermi level less than 3.62 eV above the valence-band top its energy is below zero, so it would form until it had pushed the Fermi level back.", "Only the nearest neighbours are listed, so longer bonds may be left out. HSE06 often makes so wide a gap too narrow, by a few tenths of an eV or, in the widest, by over 2 eV, so levels may lie further from one edge or both than is given, and one just inside the true gap may be missed. The edges' error also passes into the formation energies of charged states, and of those with a shallow or localised carrier."], "on_the_method": {"known_error": "Twenty donors' levels were 0.15 eV from measured ones on average, but the seven deeper than 0.1 eV were 0.4 off and the worst 1.4; formation energies were 0.5 eV off for Schottky and Frenkel pairs, nearly all in halides, and a like calculation of neutral oxygen vacancies was 0.8 eV off."}}, "run_times": {"this_property": ["Our DFT code, r²SCAN single point (20 atoms, 42 k-points): 16 s on 4 vCPUs (Intel Xeon).", "Our DFT code, HSE06 single point with band energies (20 atoms, 30 k-points, bands at 2 k-points): 78 s on 16 vCPUs (Intel Xeon).", "Our DFT code, r²SCAN single point with band energies (20 atoms, 108 k-points, bands at 4 k-points): 22 s on 4 vCPUs (Intel Xeon).", "Our DFT code, r²SCAN DFPT Γ-point phonons, permittivity and Born charges with their ground state (20 atoms, 42 k-points, further k-points of its own for the field's response): 41 s on 16 vCPUs (Intel Xeon).", "pydefect, finite-size charge corrections, 12 runs: 2 s each on 4 vCPUs (AMD EPYC), summing to 24 s.", "Its runs, timed or not, include those on the perfect crystal, and any on an element, but not those behind its hull of competing phases."]}}